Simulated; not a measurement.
{"formula": "Mg8IrBi2", "space_group": "C2/m", "property": "plasma frequency and Fermi velocity", "method": {"name": "r²SCAN", "program": "The DFT code and BoltzTraP2 26.3.1", "known_error": "In our tests on 28 metals, its plasma frequencies missed the measured ones by 13% in the median and were mostly too high, most of all in the magnets Fe and FeSn, at 1.7 and 2.6 times the measured."}, "notes": ["BoltzTraP2 interpolated the bands from 641 irreducible k-points. The sums over the Fermi surface are at 300 K, without spin–orbit coupling. The plasma frequency is Drude's, unscreened. All electrons are taken to have one mean free path λ, which isn't calculated. Correlations that make electrons heavier are left out."], "values": {"plasma_frequency_eV": 4.09, "rms_fermi_velocity_1e5_m_per_s": 7.26, "resistivity_times_mean_free_path_1e-16_ohm_m2": 22.7, "lowest_plasma_frequency_eV": 3.15, "highest_plasma_frequency_eV": 4.54, "resistivity_times_mean_free_path_along_best_axis_1e-16_ohm_m2": 19.2, "resistivity_times_mean_free_path_along_worst_axis_1e-16_ohm_m2": 33.6}, "structure": {"cell": {"a": 23.973, "b": 4.549, "c": 4.627, "beta": 95.58}, "sites": [["Mg", "4i", 0.0573, 0, 0.535], ["Mg", "4i", 0.144, 0, 0.0952], ["Mg", "4i", 0.2509, 0, 0.7793], ["Mg", "4i", 0.4428, 0, 0.9509], ["Ir", "2a", 0, 0, 0], ["Bi", "4i", 0.3456, 0, 0.4112]], "relaxed_in": "r²SCAN", "starting_structure": "a calculated one from the Alexandria database"}, "ground_state": {"method": "r²SCAN", "program": "dft", "energy_above_hull_meV_per_atom": 89, "magnetic_order": "none"}, "notes_on_the_results": {"notes": ["The plasma frequency is 4.54 eV at 21° from the normal to the ab plane, 4.42 along b and 3.15 at 10° from [10−1], with a root mean square of 4.09. On their own k-mesh, these sums have 0.28 states per eV and atom at the Fermi level.", "The resistivity times λ is 19.2 × 10⁻¹⁶ Ω m² at 22° from the normal to the ab plane, 19.9 along b and 33.6 at 11° from [10−1], with a harmonic mean of 22.7."]}, "run_times": {"this_property": ["r²SCAN single point with band energies, 5 runs (11 atoms, 200 k-points): from 13 s (bands at 95 k-points) to 24 s (bands at 641 k-points) on 16 vCPUs (AMD EPYC), summing to 96 s.", "BoltzTraP2, band interpolation and Boltzmann transport, 3 runs (11 atoms, 6 bands): from 5 s (95 irreducible k-points) to 7 s (641 irreducible k-points) on 4 vCPUs (AMD EPYC), summing to 18 s.", "Together these used 27 vCPU-minutes."]}}